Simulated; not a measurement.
{"step": "H2O* + O* → 2 OH*", "face": "Ni₂Al₃(10-11)", "about": "Part of a network of reactions for the thermal atomic layer deposition of Ni2Al3 on itself. The slab was cut from the crystal at rev-vdW-DF2's lattice (a = 4.023, c = 4.895 Å), and is 8.5 Å thick, with its lowest 56% of atoms held and Al outermost. In rev-vdW-DF2 it had the lowest surface energy of 27 endings of 9 low-index faces that aren't polar, each in its smallest cell, at chemical potentials midway between those of the film's equilibria with its two neighbouring solids. In rev-vdW-DF2's tests of this slab with Cl, CO and an adatom, a finer k-mesh than the energies' moved an energy of adsorption by up to 0.01 eV (0.9%), a wider cell (where the site was the same) by 0.01 eV (0.9%), and more held layers by 0.04 eV (2.9%), where the percentages are of those energies' mean size.", "method": "Plane-wave PAW DFT in our DFT code. rev-vdW-DF2 made the structures and vibrations, from starts that learned potentials proposed, and r²SCAN+rVV10, optB88-vdW and RPBE are single points on those structures. optB88-vdW is close kin to rev-vdW-DF2, so their agreement shows little, and RPBE has no dispersion, so it binds large fragments too weakly. A star marks what is adsorbed. Each fragment is alone in its cell on a clean face, where a film that grows is crowded and rough. Energies are electronic, with no zero-point energy unless they say so. The slab is Al60Ni30, with its lowest 50 atoms held, in a cell of 1.21 nm² by 25 Å, with a dipole correction. Its k-mesh is 2×2 shifted for structures and 3×3 for energies, which are extrapolated from a Gaussian smearing of 0.2 eV. Each energy had a search for lower electronic states. rev-vdW-DF2's also tested for a magnet, and the other methods have spin only where it found one. Wavenumbers are with the slab held still, so by the reduced mass the stretch of a bond to one of its atoms is too low, by up to about half where that atom is much the lighter. Reactants and products are each at their lowest found, and apart, from runs that aren't among those timed here. Atoms count as bonded within 1.22 times the sum of their covalent radii plus 0.1 Å, and hollows of different stacking aren't told apart.", "search": "The learned potential PET-MAD began 18 scans and 40 guesses with the bonds half made, and refined the lowest, which it also tried at 24 other places. Another learned potential climbed from 32 copies of the lowest tops. DFT tried 2 of the lowest paths, and a lower one may exist. Moves between sites and conformers are taken to be faster than the step. One calculator jumped between all these structures, which is the likely cause of any warning on its trajectory's energy.", "known_errors": ["Against 15 barriers of small molecules on Ru, Rh, Ir and NiAl, derived from measurements (three are those of functionals that match molecular beams, one of them RPBE), the mean absolute error was 0.41 eV (46% of the mean size) in rev-vdW-DF2, 0.50 (55%) in r²SCAN+rVV10, 0.35 (39%) in optB88-vdW and 0.16 (18%) in RPBE. On average rev-vdW-DF2 put the 7 from the gas 0.56 eV (77%) too low, the 5 splittings on the surface 0.29 eV (31%) too low and the 3 recombinations 0.28 eV (22%) too high. In rev-vdW-DF2, 29 differences between them of over 0.2 eV (0.87 on average) were 58% off, and 86% had the right sign. So rev-vdW-DF2 missed our pass mark (0.2 eV and 25%, with differences under 50% off and 85% right in sign). RPBE met it. Trends between faces are barely tested. No measured case had a halogen, a precursor or a large ligand, or was on Mo or a silicide.", "A random 162 steps were searched again on PET-MAD alone, about three times as hard and from another seed. In rev-vdW-DF2 its top was over 0.1 eV lower (about 14% of a typical barrier) in 24, and that much higher in 11. Only 10 of the lower ones were converged saddles that lead to the products, and those were at most 0.5 eV lower.", "As a test of the program alone, VASP made r²SCAN+rVV10 single points on the same structures for 1099 steps of smaller fragments without spin. Its barriers differed from our DFT code's by a mean 0.004 eV (0.6% of their mean size), and by at most 0.03."], "outcome": "The top is a saddle that was converged on DFT's forces, with a negative curvature along its mode. DFT relaxations from its two sides gave the structures before and after it. Those could stop at 0.05 eV/Å, so either may be a shelf and no true minimum.", "top_above_the_reactants_eV": {"rev-vdW-DF2": 0.12, "r²SCAN+rVV10": 0.12, "optB88-vdW": 0.11, "RPBE": 0.17, "range": "0.06 eV, 46% of their mean size (0.01 eV without RPBE)"}, "reaction_energy_eV": {"rev-vdW-DF2": -0.76, "r²SCAN+rVV10": -0.78, "optB88-vdW": -0.79, "RPBE": -0.86, "range": "0.10 eV, 13% of their mean size (0.03 eV without RPBE)", "signs": "agree"}, "rates": {"about": "By transition-state theory, at kT/h over the highest in free energy of the top and the two sides, with no tunnelling, diffusion or count of equivalent paths. Where two fragments meet, a constant is per site, and is to be multiplied by both coverages. The adsorbate's atoms vibrate harmonically on a rigid slab, with imaginary modes and those under 50 cm⁻¹ raised to that, which understates the entropy of what is loosely bound.", "°C": [200, 300, 400], "forward": {"rev-vdW-DF2_zero_point_change_to_the_top_eV": 0.01, "rev-vdW-DF2_prefactor_over_the_top_at_300_°C_per_s": "7.4e+11", "log10_rate_constant_per_s": {"rev-vdW-DF2": [10.6, 10.8, 10.9], "r²SCAN+rVV10": [10.6, 10.8, 10.9], "optB88-vdW": [10.7, 10.9, 11.0], "RPBE": [10.0, 10.3, 10.5], "range": [0.7, 0.6, 0.5], "range_without_RPBE": [0.1, 0.1, 0.1]}}, "backward": {"rev-vdW-DF2_zero_point_change_to_the_top_eV": 0.0, "rev-vdW-DF2_prefactor_over_the_top_at_300_°C_per_s": "4.0e+12", "log10_rate_constant_per_s": {"rev-vdW-DF2": [3.3, 4.9, 6.0], "r²SCAN+rVV10": [3.0, 4.7, 5.9], "optB88-vdW": [3.1, 4.7, 5.9], "RPBE": [1.6, 3.5, 4.8], "range": [1.7, 1.4, 1.2], "range_without_RPBE": [0.3, 0.2, 0.1]}}}, "in_rev-vdW-DF2": {"apart": {"H2O*": "O to 1 Al", "O*": "O to 3 Al", "OH*": "O to 2 Al"}, "along_the_path": {"before": {"eV_against_the_top_on_the_structures_mesh": -0.18, "parting_O1–H2_Å": 0.98, "forming_H2–O4_Å": 2.7, "bonded": "O to 1 Al; O to 3 Al"}, "top": {"eV_against_the_top_on_the_structures_mesh": 0.0, "parting_O1–H2_Å": 1.03, "forming_H2–O4_Å": 1.6, "bonded": "O to 1 Al; O to 2 Al"}, "after": {"eV_against_the_top_on_the_structures_mesh": -0.31, "parting_O1–H2_Å": 1.68, "forming_H2–O4_Å": 1.01, "bonded": "O to 1 Al; O to 2 Al"}}, "at_the_top": {"bonds_to_the_slab_Å": {"O1–Al(s)": [1.97], "O4–Al(s)": [1.81, 1.84]}, "own_bonds_Å": {"O1–H2": 1.03, "O1–H3": 0.98}, "bader_charge_e": -1.79, "bader_charges_e": {"O1": -1.3, "H2": 0.62, "H3": 0.57, "O4": -1.69}, "work_function_eV": {"clean": 3.87, "with_it": 3.61}, "largest_move_of_a_slab_atom_Å": 0.34, "wavenumbers_cm-1": "32i 112 243 309 418 467 512 655 899 1512 2729 3612", "structure_Å": "O1 0.00 0.00 2.05; H2 -0.66 -0.79 2.02; H3 0.84 -0.30 2.44; O4 -1.57 -1.56 0.95; Al(s) 0.04 0.08 0.08; Al(s) -2.75 -0.52 0.00; Al(s) -1.86 -3.07 -0.02"}}, "run_times": ["a search for a fragment's poses with the learned potential PET-MAD (93 atoms): 120 s on 16 vCPUs (AMD EPYC).", "a search for a step's saddles with the learned potential PET-MAD (94 atoms): 1,273 s on 16 vCPUs (AMD EPYC).", "rev-vdW-DF2 search for a saddle and its ends in our DFT code, with the learned potential PET-MAD choosing the steps (94 atoms): 635 s on 16 vCPUs (AMD EPYC).", "rev-vdW-DF2 relaxation of a slab in our DFT code (90 atoms): 31 s on 16 vCPUs (AMD EPYC).", "rev-vdW-DF2 single point on a slab in our DFT code, with a search for lower electronic states, 3 runs (90 to 94 atoms): 43 to 650 s each on 16 vCPUs (Intel Xeon).", "r²SCAN+rVV10 single point on a slab in our DFT code, with a search for lower electronic states, 2 runs (90 to 94 atoms): 135 to 272 s each on 16 vCPUs (AMD EPYC, Intel Xeon).", "optB88-vdW single point on a slab in our DFT code, with a search for lower electronic states, 2 runs (90 to 94 atoms): 32 to 49 s each on 16 vCPUs (AMD EPYC).", "RPBE single point on a slab in our DFT code, with a search for lower electronic states, 2 runs (90 to 94 atoms): 42 to 43 s each on 16 vCPUs (AMD EPYC, Intel Xeon).", "searches for saddles and their ends with a learned potential, and not DFT (94 atoms): 29 s on one shared H100.", "rev-vdW-DF2 force constants of an adsorbate by finite differences in our DFT code (94 atoms): 317 s on 16 vCPUs (AMD EPYC)."]}